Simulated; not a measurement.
{"formula": "Sr2PdPtGa4", "space_group": "Amm2", "property": "Bader charges", "method": {"name": "r²SCAN, with Bader's analysis of the density", "program": "our DFT code", "known_error": "In our tests on over 100 crystals, our DFT code's and VASP's mean charges of an element differed by 0.01 e in the median, and by about 0.3 e at most, in perchlorates, where our DFT code's match a calculation with all the electrons."}, "notes": ["Sites are numbered by element in the order of the structure's list, and are given only where an element's atoms differ by 0.05 e or more.", "A Bader charge is not an oxidation state: in a salt it's usually smaller, and in an alloy it also counts how the atoms share the space.", "Our own script averages the atoms' charges, and gives any maximum of the density on a bond between two like atoms of a non-metal or metalloid to those atoms.", "Electrons between the atoms, as in an electride, count as an atom's unless the density has a maximum there.", "The values leave out spin–orbit coupling."], "structure": {"cell": {"a": 7.359, "b": 4.21, "c": 11.228}, "sites": [["Sr", "2a", 0, 0, 0], ["Sr", "2b", 0.5, 0, 0.1071], ["Pd", "2a", 0, 0, 0.2726], ["Pt", "2b", 0.5, 0, 0.8332], ["Ga", "4c", 0.1921, 0, 0.7226], ["Ga", "4c", 0.3082, 0, 0.3826]], "relaxed_in": "r²SCAN", "starting_structure": "a calculated one from the Open Quantum Materials Database"}, "values": {"mean_charges_e": {"Sr": 1.37, "Pd": -1.11, "Pt": -1.52, "Ga": -0.03}, "charges_of_unlike_sites_e": {"Ga1": -0.06, "Ga2": 0.0}, "mean_basin_volumes_Å3": {"Sr": 19.7, "Pd": 23.1, "Pt": 26.2, "Ga": 21.3}}, "ground_state": {"method": "r²SCAN", "program": "our DFT code", "energy_above_hull_meV_per_atom": 37, "magnetic_order": "none"}, "run_times": {"this_property": ["Our DFT code, r²SCAN single point with Bader charges (8 atoms, 540 k-points): 47 s on 4 vCPUs (AMD EPYC)."]}}